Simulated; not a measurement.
{"formula": "MnTi2NbO8", "space_group": "Cmmm", "property": "band gap", "method": {"name": "HSE06, without phonons or spin–orbit coupling", "program": "our DFT code", "known_error": "In our tests on 44 magnetic insulators of 3d metals, HSE06 missed the measured gap, mostly an edge of absorption, by 0.7 eV on average, and was usually too wide."}, "notes": ["Whether the gap is direct is judged in the zone of the magnetic cell, which is twice as large as the crystal's primitive cell and folds its bands.", "Excitations within a partly filled d shell can absorb light far below this gap.", "The remaining notes are on the crystal's structure and ground state.", "r²SCAN+U can choose the wrong magnetic order, or give one to a crystal that really has none."], "structure": {"cell": {"a": 6.571, "b": 6.671, "c": 5.94}, "sites": [["Mn", "2a", 0, 0, 0], ["Ti", "4l", 0, 0.5, 0.2397], ["Nb", "2d", 0, 0, 0.5], ["O", "4i", 0, 0.3151, 0], ["O", "4j", 0, 0.3041, 0.5], ["O", "8o", 0.1953, 0, 0.2485]], "relaxed_in": "r²SCAN+U (U = 1.7 eV on Mn and 1.4 eV on Ti)", "starting_structure": "a calculated one from the Alexandria database"}, "values": {"band_gap_eV": 2.72, "gap_type": "indirect", "least_direct_gap_eV": 2.79, "sizes_of_the_largest_moments_within_atomic_spheres_μB": {"Mn": 3.36}}, "ground_state": {"method": "r²SCAN+U", "program": "our DFT code", "energy_above_hull_meV_per_atom": 21, "band_gap_eV": 1.42, "magnetic_order": "antiferromagnetic"}, "repeats": [{"of": "a hybrid functional", "report": ["VASP repeated HSE06 on the ground state's structure, at the same band edges, and found a gap of 2.73 eV. It ran on a coarse k-mesh. Its gap is corrected by the change in our DFT code's from that mesh to a finer one, which is under 0.01 eV and is included in that figure.", "Moments in HSE06: Mn 3.36 (3.35 before) μB, with a net moment of 0.00 μB per formula unit."], "run_times": {"this_calculation": ["Our DFT code, HSE06 single point with band energies (24 atoms, 4 k-points, bands at 3 k-points, spin-polarised): 21 s on 16 vCPUs (AMD EPYC)."]}}], "run_times": {"this_property": ["Our DFT code, HSE06 single point with band energies (24 atoms, 30 k-points, bands at 10 k-points, spin-polarised): 1.7 min on 16 vCPUs (AMD EPYC)."]}}